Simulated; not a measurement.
{"formula": "Pd4CuAu4", "space_group": "I4/mmm", "property": "electric field gradients and quadrupole couplings", "method": {"name": "r²SCAN", "program": "dft", "known_error": "These runs use's own PAW data, which differ from the ground state's."}, "notes": ["The gradients are for atoms at rest. Vzz is the tensor's principal value of largest size. A coupling is the size of eQVzz/h, for the isotope's tabulated quadrupole moment Q (Stone, IAEA, INDC(NDS)-0833, 2021).", "Spin–orbit coupling is left out, which can move the gradients at and beside Au. In our tests it moved some heavy elements' by next to nothing, and Bi's in Bi₂Se₃ by over half."], "caution": "Some of these results are doubtful; see the notes after them.", "values": {"sites": {"Pd": {"Vzz_1e21_V_per_m2": null}, "Cu": {"Vzz_1e21_V_per_m2": 0.8, "asymmetry": 0.0, "isotope": "63Cu", "quadrupole_coupling_size_MHz": 4.24, "highest_NQR_line_MHz": 2.12}, "Au": {"Vzz_1e21_V_per_m2": -4.91, "asymmetry": 0.1, "Vzz_axis": "at right angles to c", "isotope": "197Au", "quadrupole_coupling_size_MHz": 65.0, "highest_NQR_line_MHz": 32.5}}}, "structure": {"cell": {"a": 8.448, "c": 3.959}, "sites": [["Pd", "8i", 0.3335, 0, 0], ["Cu", "2a", 0, 0, 0], ["Au", "8h", 0.3355, 0.3355, 0]], "relaxed_in": "r²SCAN", "starting_structure": "a calculated one from the Alexandria database"}, "ground_state": {"method": "r²SCAN", "program": "dft", "energy_above_hull_meV_per_atom": 28, "magnetic_order": "none"}, "notes_on_the_results": {"notes": ["In 10²¹ V/m², Vzz comes out as +0.54 (asymmetry 0.36) at Pd. That isn't given as a value, since it changes much with the k-points.", "Among the atoms of Au, Vzz lies along 2 different directions.", "By Löwdin's projections in the DFT code, Au's d orbitals hold 9.74 electrons, and dxy + dx²−y² − (dxz + dyz)/2 − dz² is +0.01, with z along the axis of Vzz. These counts move charge from anions to cations, so they compare only between sites with like neighbours, and to about 0.03 electron. A positive imbalance makes Vzz more positive, but uneven p orbitals, which aren't counted, often outweigh it.", "The gradient at Au is less sure than the known error says. Those of linear gold(I) were 11 to 38% too small, and those of square-planar gold(III) up to 1.9 mm/s off, most of all where the measured one is near zero.", "At Cu, a coarser mesh of k-points may change the gradient by up to a quarter, or by 0.04 × 10²¹ V/m² where it is small."]}, "run_times": {"this_property": ["r²SCAN single point with electric field gradients (9 atoms, 3,000 k-points): 62 s on 4 vCPUs (Intel Xeon).", "r²SCAN single point with electric field gradients on a coarser k-mesh as a check (9 atoms, 1,280 k-points): 64 s on 4 vCPUs (Intel Xeon).", "r²SCAN single point (9 atoms, 648 k-points): 35 s on 4 vCPUs (AMD EPYC).", "Together these used 11 vCPU-minutes."]}}